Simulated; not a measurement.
{"formula": "Mg2Ge", "space_group": "Fm-3m", "property": "point defect", "of": {"defect": "C on Ge's site"}, "method": {"name": "r²SCAN supercell at one k-point, searched from several starting structures in PBEsol, corrected for its size, and set against HSE06's band edges", "program": "VASP 6.6.1, with our DFT code for the band edges and the permittivity, and pydefect 0.10.1 for the correction", "known_error": "This sort of defect wasn't checked systematically, but donors' levels deeper than 0.1 eV were 0.4 eV from measured ones on average, and anion vacancies' 0.6 eV; formation energies were 0.5 eV off for Schottky and Frenkel pairs, nearly all in halides, and a like calculation of neutral oxygen vacancies was 0.8 eV off."}, "notes": ["Charges from +2 to −2 were calculated, in a supercell of 48 atoms whose images lie 11.0 Å apart. There, at one mean-value k-point, away from Γ, VASP relaxed twelve defect structures with PBEsol, and then, with r²SCAN, the best at each charge that the defect held. A relaxation stops, often at its first step in the second functional, once it is predicted to gain under 4 meV more in the first or 8 meV in the second, and that gain is counted. One that runs out of steps may have up to 50 meV left. The size correction (after Kumagai and Oba) uses a static permittivity of 19.6.", "Aligned by the mean electrostatic potential, HSE06's valence-band top lies 0.14 eV below r²SCAN's, and its conduction-band bottom 0.05 eV below r²SCAN's, whose gap is 0.42 eV with the supercell's settings. Unless it is said below, a deep level stays put while those edges move, so its depth changes by that edge's shift.", "An electron that might trap itself beside it wasn't sought. Only the nearest neighbours are listed, so longer bonds may be left out."], "caution": "The crystal's structure or ground state is in some doubt; see the notes after the results.", "values": {"host_band_gap_eV": 0.51, "stable_charges": [0], "transition_levels": [], "formation_energy_with_fermi_level_at_valence_band_top_eV": {"0": 1.71}, "formation_energy_with_fermi_level_in_mid_gap_eV": 1.71, "growth_for_these_energies": {"favours_the_defect": "most", "chemical_potentials_from_elements_at_0_K_eV": {"C": 0.0, "Ge": -1.05}, "in_equilibrium_with": ["elemental C", "elemental Mg"]}}, "structure": {"cell": {"a": 6.367}, "sites": [["Mg", "8c", 0.25, 0.25, 0.25], ["Ge", "4a", 0, 0, 0]], "relaxed_in": "r²SCAN", "starting_structure": "a measured one from the Crystallography Open Database"}, "ground_state": {"method": "r²SCAN", "program": "our DFT code", "energy_above_hull_meV_per_atom": 0, "magnetic_order": "none"}, "notes_on_the_results": {"notes": ["The defect is neutral at every Fermi level, with no level in the gap.", "At a charge of 0, it has 8 Mg at 2.54 to 2.58 Å, where Ge had 8 Mg at 2.76 Å.", "The remaining notes are on the crystal's structure and ground state.", "In r²SCAN, a gap as narrow as this crystal's is often half the real one, or less."]}, "run_times": {"this_property": ["Our DFT code, r²SCAN single point (3 atoms, 5×5×5 k-mesh): 3 s on 4 vCPUs (Intel Xeon).", "Our DFT code, HSE06 single point with band energies (3 atoms, 6×6×6 k-mesh, bands at 1 k-point): 9 s on 16 vCPUs (Intel Xeon).", "Our DFT code, r²SCAN single point with band energies (3 atoms, 7×7×7 k-mesh, bands at 4 k-points): 4 s on 4 vCPUs (Intel Xeon).", "Our DFT code, r²SCAN DFPT Γ-point phonons, permittivity and Born charges with their ground state (3 atoms, 6×6×6 k-mesh, 9×9×9 k-mesh for the density and further k-points of its own for the field's response): 27 s on 4 vCPUs (Intel Xeon).", "pydefect, finite-size charge corrections, 11 runs: 2 s each on 4 vCPUs (AMD EPYC), summing to 22 s.", "Its runs, timed or not, include those on the perfect crystal, and any on an element, but not those behind its hull of competing phases."]}}